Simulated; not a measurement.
{"material": "amorphous Sb₂₀As₁₀Se₅₃Te₁₇", "nominal_atomic_percent": {"As": 10.0, "Sb": 20.0, "Se": 53.0, "Te": 17.0}, "how_its_cells_were_made": "A learned potential (a NEP) cooled 6 melts of about 100 atoms (starting temperature 1200 K) at 0.7 K/ps, under 0.3 GPa, and another, PET-MAD, annealed them. VASP, in r²SCAN+rVV10 without spin, then relaxed each glass's atoms and volume at 0 K. The melts were cooled under a load, which was chosen to bring six trial glasses near their measured densities. So fast a quench leaves more disorder than a real glass has, and the composition may really crystallise or unmix.", "cell": "Number 6 of 6. One cell's values scatter about the glass's.", "atoms_in_the_cell": {"As": 10, "Sb": 20, "Se": 53, "Te": 17}, "structure": {"method": "A learned potential's quench, last relaxed in r²SCAN+rVV10 by our DFT code.", "cubic_cell_side_angstrom": 14.66, "positions_angstrom": {"As": [[2.26, 12.71, 6.03], [2.12, 10.21, 3.89], [7.96, 1.36, 13.5], [3.48, 11.81, 0.66], [1.17, 8.86, 10.16], [5.81, 0.05, 1.06], [9.5, 6.7, 12.3], [2.71, 4.45, 14.42], [4.56, 7.28, 10.4], [9.07, 11.04, 4.14]], "Sb": [[9.85, 0.28, 3.86], [2.53, 6.75, 2.9], [7.9, 6.13, 1.68], [5.75, 9.42, 3.28], [13.34, 13.95, 2.81], [14.0, 12.38, 11.38], [3.37, 4.38, 9.58], [7.99, 4.76, 9.23], [5.79, 6.08, 6.84], [11.25, 4.15, 5.5], [2.72, 13.34, 9.72], [10.95, 12.57, 0.09], [7.21, 2.48, 5.17], [6.07, 12.99, 5.55], [3.79, 8.44, 13.74], [11.63, 7.11, 2.76], [14.42, 11.22, 0.63], [10.8, 3.41, 11.23], [14.21, 1.61, 5.67], [0.17, 5.05, 7.67]], "Se": [[12.88, 6.04, 4.84], [3.46, 9.46, 10.63], [1.88, 5.66, 11.54], [10.14, 5.0, 2.45], [9.32, 2.52, 9.33], [4.04, 0.94, 9.57], [13.39, 13.47, 14.24], [0.83, 5.89, 0.32], [0.16, 8.78, 12.41], [7.39, 13.75, 14.09], [7.16, 10.17, 5.43], [10.22, 8.44, 4.53], [5.77, 3.66, 7.88], [0.53, 11.02, 9.34], [12.82, 14.23, 9.9], [5.19, 0.85, 4.86], [6.42, 7.66, 8.94], [2.88, 3.01, 1.69], [13.37, 13.76, 5.38], [3.68, 8.37, 4.78], [0.94, 12.63, 2.51], [12.52, 2.45, 3.81], [4.67, 12.12, 3.56], [8.3, 2.02, 2.77], [8.93, 4.39, 12.79], [0.95, 14.41, 11.4], [3.78, 14.06, 14.55], [5.98, 2.23, 0.04], [7.29, 7.16, 3.91], [0.9, 4.41, 5.17], [1.74, 1.06, 4.23], [10.64, 13.73, 9.15], [4.53, 7.02, 1.21], [4.19, 12.02, 7.28], [10.04, 1.6, 0.19], [9.23, 8.2, 0.76], [8.0, 13.14, 3.22], [7.52, 13.88, 10.02], [3.02, 6.23, 7.82], [11.49, 10.19, 13.92], [0.75, 8.73, 2.55], [10.28, 6.4, 10.06], [1.01, 10.54, 5.99], [11.73, 6.7, 13.4], [8.99, 0.84, 6.24], [1.8, 11.25, 13.64], [11.79, 11.85, 2.51], [1.11, 13.92, 7.76], [1.38, 2.94, 8.65], [12.54, 3.61, 7.69], [5.27, 10.55, 14.22], [5.78, 7.31, 12.52], [8.54, 5.72, 6.9]], "Te": [[8.34, 10.5, 1.65], [3.03, 2.9, 5.54], [12.44, 9.62, 5.25], [12.39, 8.37, 7.69], [10.98, 10.35, 11.32], [7.12, 11.36, 9.72], [13.47, 2.63, 14.62], [4.61, 4.34, 3.7], [14.23, 4.91, 10.94], [10.95, 12.14, 7.2], [10.05, 9.76, 8.39], [14.06, 4.39, 1.94], [10.99, 0.83, 12.57], [1.54, 2.05, 14.19], [5.56, 0.03, 11.4], [12.89, 7.45, 11.26], [8.23, 10.29, 11.94]]}}, "density": {"method": "The volume that VASP's r²SCAN+rVV10 gave after the learned potential's quench.", "known_error": "It was about 4% under the measured density in 32 chalcogenide glasses and films.", "g_per_cm3": 5.03}, "thermal_conductivity": {"method": "Calculated by the harmonic theory of Allen and Feldman, in r²SCAN+rVV10 without spin, by our plane-wave PAW DFT code. That relaxed the cell's atoms again at its volume, to 0.003 eV/Å, and found its force constants by perturbation theory, at 300 eV and Γ. They were interpolated to 4×4×4 wavevectors, with the long-ranged forces of the Born charges. A mode's diffusivity sums its couplings to the others by the heat flux, and we gave that sum's delta function a Gaussian's standard deviation of 0.33 meV, which is four spacings of the lower half of the modes. The modes have Bose–Einstein statistics, and the structure is frozen at every temperature. Anharmonicity, the long free paths of sound waves, any electrons' heat and a film's interfaces are left out.", "known_error": "It usually reads low, and it failed its check on changes. For about 35 chalcogenide glasses and films at room temperature, it gave a median of about 0.75 of the measured value, and 0.6 to 1.15 for eight in ten. Most bulk selenides read about 0.7, as did Ge₂Sb₂Te₅, the best-measured film, while one laboratory's films and two Te-rich glasses mostly read high. It followed the changes among bulk Ge–Ga–Se glasses, but among like tellurides it did worse than assuming none. Other temperatures are unchecked, and many such glasses soften or crystallise below 600 K.", "cautions": ["Some of these results are doubtful; see the notes after them."], "at_300_k_w_per_m_k": 0.153, "along_x_y_and_z_at_300_k_w_per_m_k": [0.176, 0.145, 0.139], "by_temperature_w_per_m_k": {"100 K": 0.139, "150 K": 0.147, "200 K": 0.151, "250 K": 0.152, "300 K": 0.153, "400 K": 0.154, "500 K": 0.155, "600 K": 0.155}, "notes_on_the_results": {"cautions": ["In this cell, some interpolated modes away from Γ are imaginary, and are left out."]}}, "run_times": ["r²SCAN+rVV10 relaxation, perturbation theory with a field and Allen–Feldman sums in our DFT code (100 atoms): 1,323 s on 16 vCPUs (AMD EPYC)."]}